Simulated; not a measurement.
{"formula": "Tc6PdPt", "space_group": "P-6m2", "property": "optical response and colour of a metal", "method": {"name": "r²SCAN", "program": "dft", "known_error": "In our tests on 21 metals, its reflectance near 633 nm missed the measured one by 4 percentage points in the median, but by 19 to 28 in copper, TiN and AuAl₂, and in an earlier test by 38 in VN."}, "notes": ["The spectrum is that of independent particles, without local fields or spin–orbit coupling. The free electrons' damping isn't calculated, but taken as 0.1 eV. The transitions between bands are smeared by 0.1 eV, and their lifetimes, which would smooth peaks and dips, are left out.", "A reflectance is a flat surface's at normal incidence, and the colour is that of its mirror reflection in daylight. They and ε are means over polarisations. The film is free-standing and has that mean ε, and the sunlight is AM1.5G. The sphere is far smaller than the wavelength, and a value for a range is a mean over photon energy.", "The lowest plasmon is taken as the first energy at which ε₁ rises through zero with an ε₂ under 2, or under 5 if that zero is sharp. The strongest peak of energy loss can lie far higher. Over 8 eV ε₁ often grazes zero, so the plasmon can be many eV wide, and another zero could have counted. Its energy hasn't been tested against measurement."], "structure": {"cell": {"a": 5.507, "c": 4.361}, "sites": [["Tc", "3j", 0.5094, 0.4906, 0], ["Tc", "3k", 0.8246, 0.1754, 0.5], ["Pd", "1a", 0, 0, 0], ["Pt", "1d", "1/3", "2/3", 0.5]], "relaxed_in": "r²SCAN", "starting_structure": "a calculated one from the Open Quantum Materials Database"}, "values": {"unscreened_plasma_energy_of_free_electrons_eV": 5.44, "least_unscreened_plasma_energy_over_polarisations_eV": 5.02, "polarisation_of_plasmon_and_onset": "along c", "lowest_plasmon_eV": 11.44, "interband_onset_eV": null, "reflectance_percent": {"450 nm": 69, "550 nm": 65, "633 nm": 64, "650 nm": 64}, "permittivity_at_633_nm": {"ε1": 13, "ε2": 49}, "interband_ε2": {"0.5 eV": 51, "0.75 eV": 56, "1 eV": 59, "1.25 eV": 40, "1.5 eV": 44, "2 eV": 49, "3 eV": 39, "5 eV": 10}, "colour_CIELAB": {"L*": 85, "a*": 0, "b*": -3, "C*": 3}, "sunlight_absorbed_by_an_opaque_piece_percent": 34, "daylight_through_a_10_nm_film_percent": 7, "width_of_hyperbolic_range_eV": 0.0, "absorption_of_a_small_sphere_in_water_um2_per_um3": {"400 to 700 nm": 5.4, "700 to 1350 nm": 2.6}, "mean_interband_ε2_from_800_to_2500_nm": 51}, "ground_state": {"method": "r²SCAN", "program": "dft", "energy_above_hull_meV_per_atom": 0, "magnetic_order": "none"}, "notes_on_the_results": {"notes": ["The free electrons' plasma energy is 5.44 eV (5.0 across c and 6.2 along c). The plasmon is given for light polarised along c, where the crystal conducts best. That polarisation's ε₁ first rises through zero at 0.85 eV, but with an ε₂ of 54 that is too damped to count as a plasmon. The lowest zero that is sharp, or has little loss, is the plasmon at 11.44 eV.", "Up to 8 eV, the mean ε₂ of the transitions between bands has local peaks of 58 at 0.7 eV and 52 at 2.4 eV. For light polarised along c, the ε₂ of the transitions between bands is already over 1 at 0.3 eV, the lowest energy that is looked at, so no onset is given. A clear window, in which it stays under 1 just above the plasmon, is looked for only where the plasmon lies under 5 eV.", "The absorption of a small sphere of it in water has no strong, clear peak between 0.5 and 5 eV, but rises to 36 μm² per μm³ by 5 eV. The sphere's plasmon needs ε₁ near −3.5 and a small ε₂.", "From 0.69 eV to 0.84 eV, ε₁ is negative for one polarisation and positive for another, and that is the widest of several such stretches. But to count as hyperbolic it has to be larger in size than ε₂ in both, and no such range is 0.05 eV wide. Within that stretch it comes nearest at 0.80 eV, where ε is 8.8 + 61i across c and −8.7 + 58i along c."]}, "run_times": {"this_property": ["r²SCAN single point with independent-particle optics (8 atoms, 640 k-points, 140 bands, k·p interpolation between the k-points): 2.8 min on 4 vCPUs (Intel Xeon)."]}}